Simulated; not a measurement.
{"material": "amorphous Hf₅₁Ti₂₇Al₂₂ oxide", "family": "amorphous high-κ oxides", "design": {"base": "Hf", "second": "Al", "second_percent": 22, "third": "Ti", "third_percent": 27, "fourth": null, "fourth_percent": 0, "nitrogen": 0}, "nominal_atomic_percent": {"Al": 7.61, "Hf": 17.65, "O": 65.4, "Ti": 9.34}, "method": "One cell of this glass, which learned potentials quenched from the melt and DFT then relaxed. One cell's values scatter about the glass's. Springs kept the hot anions from pairing. So fast a quench leaves more disorder than a real glass has, and the composition may really crystallise or unmix. VASP then calculated the cells in r²SCAN+rVV10 at one k-point, without spin. A cell counts as relaxed if no force is over 0.15 eV/Å. A learned potential proposes how the ions follow a strain or a field, and directions in which it slides are pinned. That can leave one cell's modulus a fifth too high. The moduli are Voigt's averages, an upper bound. Neighbours are counted within 1.32 times the cation's usual distance to its three nearest anions, and their means are over the cations. The mean bond length averages each kind of bond's median. The formation energy is from the elements' crystals and molecules, whose runs had their own cutoff and k-meshes, with no correction. The electrons' responses are plain r²SCAN's. The spectrum is of independent electrons on a finer mesh, with the empty bands raised by HSE06's shift. Tauc's line is fitted where α is 30,000 to 200,000 per cm, and no gap is given where it ends well below the cells' lowest transitions. The index is at 633 nm, from ε∞ in a finite field, with that spectrum's dispersion.", "check_against_measurements": {"summary": "Against measurements on dense films and bulk glasses of oxides and oxynitrides, this method's mean error, and its root-mean-square error in a change, were: density 1% low and 5% (45 cases); Young's modulus 18% low and 21% (29 cases); index 1% high and 3% (34 cases); dielectric constant κ 3% low and 37% (76 cases); Tauc gap 13% low and 23% (31 cases, and 1 with no value). Over amorphous materials of all sorts, they were 1% high and 2% for 50 bond lengths, and 1% high and 13% for 53 coordination numbers. No formation energy or thermal conductivity was compared.", "properties": {"density": {"bar": "met", "least_change_taken_as_resolved": "12%"}, "Young's modulus": {"bar": "missed, with an error in a change of 21% (23% among films), against a bar of 11% and 64% for predicting no change", "least_change_taken_as_resolved": "26%"}, "refractive index": {"bar": "missed, with an error in a change of 4.1% among films, against a bar of 3.5% and 19% for predicting no change", "least_change_taken_as_resolved": "7%"}, "dielectric constant κ": {"bar": "missed, with an error in a change of 37% (45% among films), against a bar of 15% and 90% for predicting no change", "least_change_taken_as_resolved": "57%"}, "Tauc gap": {"bar": "missed, with an error in a change of 23%, against a bar of 9% and 39% for predicting no change", "least_change_taken_as_resolved": "26%"}, "mean bond length": {"bar": "missed, with an error in a change of 2.7% among films, against a bar of 2% and 22% for predicting no change", "least_change_taken_as_resolved": "4%"}, "mean coordination number": {"bar": "missed, with an error in a change of 13% (15% among films), against a bar of 10% and 69% for predicting no change", "least_change_taken_as_resolved": "17%"}}}, "atoms_in_the_cell": {"Al": 8, "Hf": 18, "O": 66, "Ti": 9}, "density_g_per_cm3": 6.879, "youngs_modulus_gpa": 139.143, "mean_coordination": 5.714, "mean_bond_length_angstrom": 2.004, "formation_energy_ev_per_atom": -3.482, "static_dielectric_constant": 18.797, "refractive_index": 2.094, "tauc_gap_ev": 4.303, "bulk_modulus_gpa": 111.792, "shear_modulus_gpa": 53.825, "electronic_dielectric_constant": 4.226, "hse06_gap_between_levels_at_gamma_ev": 3.883, "failures": [], "structure_from_the_learned_potential": {"cubic_cell_side_angstrom": 10.575, "positions_angstrom": {"Al": [[9.895, 5.513, 6.859], [0.533, 2.775, 5.018], [1.659, 7.467, 3.677], [6.074, 9.78, 9.473], [9.671, 8.526, 3.545], [10.41, 7.583, 0.904], [9.675, 3.402, 2.202], [6.434, 3.14, 2.211]], "Hf": [[0.058, 0.341, 1.352], [1.579, 5.187, 1.182], [2.951, 3.567, 9.419], [4.787, 8.862, 4.158], [4.208, 5.534, 3.79], [3.676, 8.359, 0.982], [5.923, 2.551, 9.312], [1.439, 6.858, 8.86], [2.643, 2.283, 2.422], [7.232, 6.032, 2.671], [8.879, 5.335, 10.147], [9.146, 9.306, 9.289], [4.477, 3.569, 6.52], [10.47, 8.462, 6.383], [2.446, 0.325, 5.559], [7.539, 9.917, 6.395], [8.515, 1.017, 3.914], [7.054, 6.229, 6.291]], "O": [[1.824, 1.822, 9.318], [4.68, 2.276, 2.578], [8.095, 1.327, 5.978], [6.19, 10.384, 4.827], [2.92, 4.555, 7.445], [9.92, 0.756, 9.854], [2.932, 9.686, 10.24], [4.788, 9.722, 8.134], [9.175, 1.726, 1.672], [10.099, 5.52, 8.617], [5.817, 6.634, 8.093], [0.91, 6.571, 6.842], [0.033, 7.351, 4.628], [2.386, 5.899, 2.829], [0.45, 4.416, 5.732], [3.224, 7.337, 8.184], [5.481, 8.298, 10.358], [4.325, 1.826, 5.604], [1.548, 7.269, 0.303], [6.867, 2.236, 3.693], [8.39, 4.521, 6.647], [9.852, 2.569, 8.057], [4.0, 6.423, 0.532], [2.949, 3.6, 0.865], [2.233, 0.024, 7.615], [4.083, 2.275, 8.252], [5.236, 9.265, 2.096], [7.807, 3.784, 9.239], [0.47, 8.08, 2.464], [8.799, 9.254, 5.041], [3.72, 9.098, 5.874], [4.892, 4.356, 9.6], [9.752, 3.568, 0.248], [9.568, 10.167, 7.384], [10.25, 9.275, 0.456], [3.775, 0.143, 3.848], [0.886, 3.589, 2.322], [0.873, 1.658, 6.368], [7.806, 6.065, 4.486], [5.127, 0.723, 9.928], [9.685, 2.661, 3.996], [6.117, 8.105, 5.946], [7.544, 9.958, 0.002], [3.086, 8.348, 2.979], [0.336, 8.466, 8.459], [7.553, 1.434, 8.71], [8.873, 7.09, 6.798], [6.267, 3.157, 7.279], [10.168, 5.797, 1.228], [8.082, 4.227, 2.269], [5.6, 4.677, 2.606], [1.678, 5.009, 9.714], [6.949, 5.969, 0.37], [9.99, 10.328, 3.153], [1.944, 0.796, 1.472], [7.439, 10.511, 2.587], [3.13, 4.127, 4.879], [6.858, 2.47, 0.602], [5.502, 7.057, 3.446], [1.808, 1.864, 4.192], [5.341, 5.185, 5.583], [9.087, 7.409, 10.153], [2.859, 6.731, 5.051], [8.243, 7.92, 2.413], [7.307, 9.206, 8.251], [1.137, 9.54, 5.236]], "Ti": [[2.087, 5.334, 5.975], [7.026, 9.202, 1.592], [8.628, 2.212, 10.267], [3.362, 0.344, 9.041], [4.565, 8.156, 7.272], [8.133, 2.777, 7.308], [5.452, 6.28, 9.949], [5.219, 1.285, 4.127], [0.458, 1.197, 8.142]]}}, "structure_relaxed_by_dft": {"cubic_cell_side_angstrom": 10.587, "positions_angstrom": {"Al": [[9.899, 5.527, 6.874], [0.494, 2.708, 5.034], [1.611, 7.873, 3.935], [6.076, 9.797, 9.491], [9.607, 8.545, 3.542], [10.467, 7.607, 0.954], [9.67, 3.357, 2.234], [6.443, 3.151, 2.237]], "Hf": [[0.044, 0.359, 1.364], [1.573, 5.16, 1.172], [2.913, 3.573, 9.38], [4.875, 8.897, 4.132], [4.247, 5.572, 3.807], [3.667, 8.352, 0.977], [5.922, 2.584, 9.328], [1.433, 6.881, 8.86], [2.636, 2.324, 2.422], [7.275, 6.027, 2.686], [8.907, 5.355, 10.178], [9.163, 9.306, 9.326], [4.467, 3.574, 6.539], [10.432, 8.469, 6.399], [2.475, 0.314, 5.535], [7.52, 9.94, 6.449], [8.47, 0.954, 3.974], [7.063, 6.247, 6.303]], "O": [[1.806, 1.811, 9.261], [4.675, 2.325, 2.609], [8.07, 1.345, 6.036], [6.228, 10.45, 4.839], [2.888, 4.547, 7.427], [9.928, 0.757, 9.855], [2.967, 9.705, 10.227], [4.817, 9.756, 8.116], [9.137, 1.71, 1.65], [10.113, 5.532, 8.63], [5.832, 6.679, 8.092], [0.891, 6.571, 6.834], [10.477, 7.382, 4.667], [2.665, 5.653, 2.662], [0.42, 4.353, 5.761], [3.217, 7.382, 8.153], [5.492, 8.329, 10.372], [4.293, 1.794, 5.646], [1.573, 7.295, 0.312], [6.871, 2.213, 3.693], [8.383, 4.561, 6.685], [9.898, 2.582, 8.008], [4.031, 6.447, 0.456], [2.89, 3.517, 0.781], [2.292, 0.009, 7.566], [4.088, 2.281, 8.258], [5.223, 9.299, 2.071], [7.826, 3.795, 9.253], [0.489, 8.114, 2.534], [8.79, 9.353, 5.042], [3.786, 9.087, 5.837], [4.878, 4.379, 9.562], [9.756, 3.569, 0.266], [9.543, 10.16, 7.396], [10.262, 9.29, 0.489], [3.796, 0.144, 3.833], [0.86, 3.57, 2.337], [0.784, 1.479, 6.296], [7.831, 6.076, 4.51], [5.146, 0.734, 9.908], [9.677, 2.588, 3.993], [6.181, 8.153, 5.949], [7.55, 9.999, 0.012], [3.124, 8.316, 3.001], [0.342, 8.501, 8.463], [7.582, 1.468, 8.752], [8.879, 7.139, 6.844], [6.272, 3.154, 7.293], [10.179, 5.826, 1.243], [8.1, 4.207, 2.299], [5.651, 4.695, 2.653], [1.689, 5.05, 9.715], [6.979, 5.974, 0.374], [9.991, 10.348, 3.16], [1.933, 0.801, 1.517], [7.44, 10.479, 2.602], [3.173, 4.134, 4.906], [6.835, 2.501, 0.612], [5.563, 7.096, 3.438], [1.843, 1.888, 4.222], [5.351, 5.213, 5.662], [9.129, 7.425, 10.179], [2.729, 6.716, 4.977], [8.246, 7.929, 2.407], [7.319, 9.224, 8.3], [1.303, 9.342, 5.117]], "Ti": [[2.044, 5.299, 5.927], [7.014, 9.202, 1.564], [8.61, 2.211, 10.317], [3.379, 0.357, 9.022], [4.59, 8.177, 7.274], [8.128, 2.801, 7.33], [5.479, 6.283, 9.946], [5.202, 1.31, 4.139], [0.414, 1.185, 8.14]]}}, "run_times": ["melt and quench on the learned potential PET-MAD-S 1.6 (with VASP's single points, to correct its pressure), 6 runs (99 to 104 atoms): 6,904 to 10,964 s each on 4 vCPUs (AMD EPYC).", "r²SCAN+rVV10 relaxation in VASP, 6 runs (99 to 104 atoms): 438 to 1,363 s each on 16 vCPUs (AMD EPYC, Intel Xeon).", "r²SCAN response to a field in VASP, 4 runs (101 to 104 atoms): 1,141 to 1,822 s each on 16 vCPUs (AMD EPYC, Intel Xeon).", "r²SCAN+rVV10 force constants in VASP, 4 runs (101 to 104 atoms): 779 to 1,535 s each on 16 vCPUs (AMD EPYC, Intel Xeon).", "r²SCAN+rVV10 elastic constants in VASP, 6 runs (99 to 104 atoms): 1,010 to 2,900 s each on 16 vCPUs (AMD EPYC, Intel Xeon).", "HSE06 levels in VASP, 4 runs (101 to 104 atoms): 211 to 303 s each on 16 vCPUs (AMD EPYC, Intel Xeon).", "r²SCAN optical spectrum in VASP, 4 runs (101 to 104 atoms): 585 to 1,391 s each on 16 vCPUs (AMD EPYC, Intel Xeon)."]}